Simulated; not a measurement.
{"formula": "ZrMn5Al7", "space_group": "Cm", "property": "orbital make-up of the electronic states", "method": {"name": "r²SCAN, with Löwdin's projections of the states", "program": "our DFT code", "known_error": "In our tests on 61 crystals, our DFT code and VASP agreed within 0.05 eV on a centre and 1 point on a share nine times in ten, but another choice of orbitals often changes a share by 10 to 60% of itself, and typically moves a centre by 0.1 eV, or by 0.3 for an early metal's d and 0.7 for a metal's p."}, "notes": ["Our DFT code projects the states on free atoms' orbitals, made orthogonal by Löwdin's method, and our own script averages over energy, so counts and shares are approximate.", "A shell's centre is the mean energy of the middle 80% of its filled states, over all its element's atoms, and its marks are the means around their 10% and 90% points. Its count includes its share of the bonds, so a formally empty shell has one too.", "Energies are from the Fermi level, and states are counted down to −12 eV, or −17 for Zr 4d and Al 3p. A shell may have gaps between its marks, so its centre is a mean and needn't be a level. Weight in a distant band can pull a mark far out, and the centre too.", "Densities of states are of both spins, and are converged to about 5%, except beside narrow peaks and in dips. Those at the Fermi level are averaged over about 0.1 eV, so beside a steep edge they take in its tail.", "The rest of the states lies in shells that aren't named, such as most elements' outer s, or in no orbital, as between the atoms. Most metals' empty p shells aren't projected on, so their neighbours' counts and shares take in part of that weight.", "The remaining notes are on the crystal's structure and ground state.", "A non-collinear magnetic order, of which none was calculated, may be lower.", "r²SCAN can give a metal moments that are too large, or that the real one lacks, and can choose the wrong order.", "r²SCAN's large moments on Mn made several metals' volumes over 5% too large in our tests."], "structure": {"cell": {"a": 10.091, "b": 8.669, "c": 5.135, "beta": 120.29}, "sites": [["Zr", "2a", 0, 0, 0], ["Mn", "2a", 0.2227, 0, 0.7179], ["Mn", "4b", 0.242, 0.2475, 0.5007], ["Mn", "4b", 0.2453, 0.254, 0.0032], ["Al", "2a", 0.33, 0, 0.3072], ["Al", "2a", 0.6508, 0, 0.6579], ["Al", "2a", 0.7694, 0, 0.277], ["Al", "4b", 0.4921, 0.158, 0.0032], ["Al", "4b", 0.4951, 0.2915, 0.5096]], "relaxed_in": "r²SCAN", "starting_structure": "a calculated one from the Alexandria database"}, "values": {"filled_shells": {"Zr 4d": {"electrons_per_atom": 3.2, "centre_eV": -2.08, "lower_mark_eV": -5.2, "upper_mark_eV": -0.4}, "Mn 3d": {"electrons_per_atom": 5.8, "centre_eV": -2.41, "lower_mark_eV": -4.2, "upper_mark_eV": -0.6}, "Al 3p": {"electrons_per_atom": 2.3, "centre_eV": -3.6, "lower_mark_eV": -7.5, "upper_mark_eV": -0.9}}, "states_at_the_fermi_level_per_eV_per_atom": 0.56, "mean_states_per_eV_per_atom_in_ranges_from_the_fermi_level": {"−1.5 to 0 eV": 0.66, "−0.3 to 0 eV": 0.61, "0 to 0.3 eV": 0.55, "0 to 1.5 eV": 0.6}, "shares_at_the_fermi_level_percent": {"Mn 3d": 56, "Al 3p": 21, "Zr 4d": 12, "the rest": 11}, "states_at_the_fermi_level_per_eV_per_atom_of_its_element": {"Zr 4d": 0.84, "Mn 3d": 0.83, "Al 3p": 0.22}}, "ground_state": {"method": "r²SCAN", "program": "our DFT code", "energy_above_hull_meV_per_atom": 87, "magnetic_order": "antiferromagnetic"}, "notes_on_the_results": {"notes": ["Within 1.5 eV of the Fermi level the density of states, per eV and atom and averaged over about 0.1 eV, is highest (0.85) at the lower end of that range. Within 1.5 eV of the Fermi level it is lowest (0.46) at +0.65 eV.", "The remaining notes are on the crystal's structure and ground state.", "The crystal's relaxation began in space group Imm2 with 13 atoms in the primitive cell, and didn't keep that symmetry."]}, "run_times": {"this_property": ["Our DFT code, r²SCAN single point with density of states (26 atoms, 6×6×6 k-mesh, 11×11×11 k-mesh for the density of states, spin-polarised): 6.1 min on 16 vCPUs (AMD EPYC)."]}}